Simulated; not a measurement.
{"formula": "MnIr2", "space_group": "Pnma", "property": "electric field gradients and quadrupole couplings", "method": {"name": "r²SCAN", "program": "dft", "known_error": "These runs use the DFT code's usual PAW data, as the ground state did."}, "notes": ["The gradients are for atoms at rest. Vzz is the tensor's principal value of largest size. A coupling is the size of eQVzz/h, for the isotope's tabulated quadrupole moment Q (Stone, IAEA, INDC(NDS)-0833, 2021). A site's number counts its element's sites in the structure's order.", "Spin–orbit coupling is left out, which can move the gradients at and beside Ir. In our tests it moved some heavy elements' by next to nothing, and Bi's in Bi₂Se₃ by over half.", "The gradients are those of the magnetic state, whose order, uneven filling of the orbitals or slight distortion can give a site a gradient or an asymmetry that the structure's symmetry forbids. Where it makes a site's atoms differ, the largest is given. An NQR line leaves out the hyperfine field of that order, which would split it.", "The remaining notes are on the crystal's structure and ground state.", "A non-collinear magnetic order, of which none was calculated, may be lower.", "r²SCAN can give a metal moments that are too large, or that the real one lacks, and can choose the wrong order.", "r²SCAN's large moments on Mn made several metals' volumes over 5% too large in our tests."], "caution": "Some of these results are doubtful; see the notes after them.", "values": {"sites": {"Mn": {"Vzz_1e21_V_per_m2": -0.63, "asymmetry": 0.08, "isotope": "55Mn", "quadrupole_coupling_size_MHz": 5.02, "highest_NQR_line_MHz": 1.5}, "Ir1": {"Vzz_1e21_V_per_m2": 5.08, "asymmetry": 0.01, "Vzz_axis": "at 55° to its shortest bond (to Ir)", "isotope": "191Ir", "quadrupole_coupling_size_MHz": 100, "highest_NQR_line_MHz": 50.1}, "Ir2": {"Vzz_1e21_V_per_m2": 2.04, "asymmetry": 0.44, "Vzz_axis": "at 74° to its shortest bond (to Ir)", "isotope": "191Ir", "quadrupole_coupling_size_MHz": 40.3, "highest_NQR_line_MHz": 20.8}}}, "structure": {"cell": {"a": 4.737, "b": 4.341, "c": 8.071}, "sites": [["Mn", "4c", 0.1616, 0.25, 0.1649], ["Ir", "4c", 0.1649, 0.25, 0.834], ["Ir", "4c", 0.1616, 0.25, 0.4956]], "relaxed_in": "r²SCAN", "starting_structure": "a calculated one from the Alexandria database"}, "ground_state": {"method": "r²SCAN", "program": "dft", "energy_above_hull_meV_per_atom": 79, "magnetic_order": "antiferromagnetic"}, "notes_on_the_results": {"notes": ["At Ir2, a coarser mesh of k-points changes the gradient by 8%.", "By Löwdin's projections in the DFT code, Ir1's d orbitals hold 7.95 electrons, and dxy + dx²−y² − (dxz + dyz)/2 − dz² is +0.08, with z along the axis of Vzz; Ir2's d orbitals hold 7.96 electrons, and dxy + dx²−y² − (dxz + dyz)/2 − dz² is +0.01, with z along the axis of Vzz. These counts move charge from anions to cations, so they compare only between sites with like neighbours, and to about 0.03 electron. A positive imbalance makes Vzz more positive, but uneven p orbitals, which aren't counted, often outweigh it.", "The gradient at Ir1 and Ir2 is less sure than the known error says.", "At Mn, a coarser mesh of k-points may change the gradient by up to a quarter, or by 0.04 × 10²¹ V/m² where it is small."]}, "run_times": {"this_property": ["r²SCAN single point with electric field gradients (12 atoms, 1,100 k-points, spin-polarised): 2.6 min on 16 vCPUs (Intel Xeon).", "r²SCAN single point with electric field gradients on a coarser k-mesh as a check (12 atoms, 540 k-points, spin-polarised): 2.1 min on 4 vCPUs (Intel Xeon).", "r²SCAN single point (12 atoms, 540 k-points, spin-polarised): 70 s on 16 vCPUs (AMD EPYC).", "Together these used 69 vCPU-minutes."]}}